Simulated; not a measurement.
{"formula": "Zr5Ge4", "space_group": "P6_3/mcm", "property": "orbital make-up of the electronic states", "method": {"name": "r²SCAN, with Löwdin's projections of the states", "program": "our DFT code", "known_error": "In our tests on 61 crystals, our DFT code and VASP agreed within 0.05 eV on a centre and 1 point on a share nine times in ten, but another choice of orbitals often changes a share by 10 to 60% of itself, and typically moves a centre by 0.1 eV, or by 0.3 for an early metal's d and 0.7 for a metal's p."}, "notes": ["Our DFT code projects the states on free atoms' orbitals, made orthogonal by Löwdin's method, and our own script averages over energy, so counts and shares are approximate.", "A shell's centre is the mean energy of the middle 80% of its filled states, over all its element's atoms, and its marks are the means around their 10% and 90% points. Its count includes its share of the bonds, so a formally empty shell has one too.", "Energies are from the Fermi level, and states are counted down to −17 eV. A shell may have gaps between its marks, so its centre is a mean and needn't be a level. Weight in a distant band can pull a mark far out, and the centre too.", "Densities of states are of both spins, and are converged to about 5%, except beside narrow peaks and in dips. Those at the Fermi level are averaged over about 0.1 eV, so beside a steep edge they take in its tail.", "The rest of the states lies in shells that aren't named, such as most elements' outer s, or in no orbital, as between the atoms. Most metals' empty p shells aren't projected on, so their neighbours' counts and shares take in part of that weight."], "values": {"filled_shells": {"Zr 4d": {"electrons_per_atom": 3.1, "centre_eV": -1.92, "lower_mark_eV": -6.0, "upper_mark_eV": -0.4}, "Ge 4s": {"electrons_per_atom": 1.3, "centre_eV": -8.73, "lower_mark_eV": -10.0, "upper_mark_eV": -6.1}, "Ge 4p": {"electrons_per_atom": 3.0, "centre_eV": -2.71, "lower_mark_eV": -4.9, "upper_mark_eV": -1.0}}, "states_at_the_fermi_level_per_eV_per_atom": 0.42, "mean_states_per_eV_per_atom_in_ranges_from_the_fermi_level": {"−1.5 to 0 eV": 0.74, "−0.3 to 0 eV": 0.55, "0 to 0.3 eV": 0.38, "0 to 1.5 eV": 0.4}, "shares_at_the_fermi_level_percent": {"Zr 4d": 80, "Ge 4p": 14, "Ge 4s": 1, "the rest": 4}, "states_at_the_fermi_level_per_eV_per_atom_of_its_element": {"Zr 4d": 0.61, "Ge 4s": 0.009, "Ge 4p": 0.14}}, "structure": {"cell": {"a": 8.328, "c": 5.718}, "sites": [["Zr", "4d", "1/3", "2/3", 0], ["Zr", "6g", 0.2717, 0, 0.25], ["Ge", "2b", 0, 0, 0], ["Ge", "6g", 0.6089, 0, 0.25]], "relaxed_in": "r²SCAN", "starting_structure": "a calculated one from the Open Quantum Materials Database"}, "ground_state": {"method": "r²SCAN", "program": "our DFT code", "energy_above_hull_meV_per_atom": 36, "magnetic_order": "none"}, "notes_on_the_results": {"notes": ["Within 1.5 eV of the Fermi level the density of states, per eV and atom and averaged over about 0.1 eV, is highest (0.90) at −1.00 eV. It stays above half of that from −1.53 to −0.08 eV, which reaches beyond those 1.5 eV. Within 1.5 eV of the Fermi level it is lowest (0.28) at +0.70 eV.", "The remaining notes are on the crystal's structure and ground state.", "The crystal lies 36 meV per atom above another structure of this formula, one from the Materials Project in space group P4_12_12."]}, "run_times": {"this_property": ["Our DFT code, r²SCAN single point with density of states (18 atoms, 150 k-points, 972-point k-mesh for the density of states): 23 s on 16 vCPUs (AMD EPYC)."]}}